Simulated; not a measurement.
{"formula": "La3Si2O7Cl3", "space_group": "P2_1", "property": "spin–orbit splittings at the band edges", "method": {"name": "r²SCAN with spin–orbit coupling", "program": "dft", "known_error": "In our tests on 11 semiconductors with no atom heavier than tellurium, r²SCAN's split-off energies were typically 5% under the measured ones (in Carrier and Wei, arXiv:cond-mat/0403409), while its gaps are usually too narrow, and its spin splittings have had only one test against measurement (Sakano et al., arXiv:1205.3005)."}, "notes": ["The bands, and so the gap, were made self-consistent with spin–orbit coupling, with no atom moved.", "Coordinates of k are in the reciprocal axes of the conventional cell.", "The remaining notes are on the crystal's structure and ground state.", "The gap in r²SCAN is typically 20 to 30% too narrow, by our tests."], "structure": {"cell": {"a": 5.382, "b": 12.168, "c": 7.929, "beta": 108.82}, "sites": [["La", "2a", 0.0229, 0, 0.4213], ["La", "2a", 0.2878, 0.9745, 0.9707], ["La", "2a", 0.4359, 0.2535, 0.2999], ["Si", "2a", 0.217, 0.6611, 0.9347], ["Si", "2a", 0.3903, 0.5494, 0.3156], ["O", "2a", 0.0884, 0.1226, 0.129], ["O", "2a", 0.1008, 0.5075, 0.3072], ["O", "2a", 0.2698, 0.7876, 0.9021], ["O", "2a", 0.359, 0.5935, 0.811], ["O", "2a", 0.377, 0.6219, 0.1381], ["O", "2a", 0.4125, 0.9487, 0.6966], ["O", "2a", 0.4474, 0.1112, 0.5031], ["Cl", "2a", 0.0122, 0.75, 0.4937], ["Cl", "2a", 0.1593, 0.3743, 0.9405], ["Cl", "2a", 0.4583, 0.8803, 0.3362]], "relaxed_in": "r²SCAN", "starting_structure": "a measured one from the Crystallography Open Database"}, "values": {"r²SCAN_gap_without_the_coupling_eV": 4.83, "r²SCAN_gap_with_the_coupling_eV": 4.76, "valence_top_at": "near k = (0.14, 0, 0.1)", "conduction_bottom_at": "near k = (0.08, 0, −0.17)", "valence_spin_splitting_meV": 20, "conduction_spin_splitting_meV": 6, "conduction_spin_splitting_coefficient_α_eV_Å": "under 0.05"}, "ground_state": {"method": "r²SCAN", "program": "dft", "energy_above_hull_meV_per_atom": 0, "magnetic_order": "none"}, "notes_on_the_results": {"notes": ["Without the coupling, neither edge is a threefold level that lies clear of the other bands, so no split-off energy is given.", "Spins at the valence edge: the band's two branches lie 20 meV apart, with their spins along [3 0 2]. The edge is a valley away from the k-points at which time reversal makes them meet, so it has no linear coefficient. Of such points the band comes nearest to the edge at Γ, 8.7 meV lower, near which its branches part by 2αk, with α of 0.15 eV Å roughly along [0 0 1] and next to nothing across it.", "Spins at the conduction edge: the band's two branches lie 6.5 meV apart. The edge lies 0.144 Å⁻¹ from Γ, where time reversal makes them meet, and 1.7 meV lower than the band there. Near Γ they have no splitting that is linear in k, or one with a coefficient under 0.05 eV Å. The fit gives about 0.026, which is too small to be resolved here."]}, "run_times": {"this_property": ["r²SCAN+SOC single point with band energies (30 atoms, 24 k-points, with a search for the band edges over many further k-points): 3.6 min on 16 vCPUs (AMD EPYC)."]}}